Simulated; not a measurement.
{"formula": "Ca2AgSbO6", "space_group": "P2_1/m", "property": "effective masses", "method": {"name": "r²SCAN without spin–orbit coupling or phonons, as the bare bands' conductivity masses, averaged over each edge's carriers at 300 K", "program": "The DFT code and BoltzTraP2 26.3.1"}, "notes": ["A carrier's mass is the harmonic mean over directions.", "The distance to the next band is the least at one k-point, among the states within 0.1 eV of the edge.", "Coordinates of k are in the reciprocal axes of the conventional cell.", "The remaining notes are on the crystal's structure and ground state.", "In our tests on oxides and fluorides of Cu or Ag that is beyond divalent, the gap in r²SCAN was typically 45 to 65% narrower than HSE06's, which may itself be too wide."], "caution": "Some of these results are doubtful; see the notes after them.", "structure": {"cell": {"a": 5.706, "b": 7.594, "c": 6.05, "beta": 102.91}, "sites": [["Ag", "2a", 0, 0, 0], ["Ca", "2e", 0.0303, 0.25, 0.5776], ["Ca", "2e", 0.5439, 0.25, 0.0445], ["Sb", "2d", 0.5, 0, 0.5], ["O", "2e", 0.5933, 0.25, 0.4437], ["O", "2e", 0.9034, 0.25, 0.9299], ["O", "4f", 0.157, 0.0415, 0.3294], ["O", "4f", 0.3776, 0.0536, 0.7668]], "relaxed_in": "r²SCAN", "starting_structure": "a calculated one from the Materials Project"}, "values": {"electron_mass_mₑ": 1.3, "electron_masses_by_direction_mₑ": {"along b": 0.78, "at 8° from [101]": 0.98, "at 11° from [10−1]": 15}, "electron_density_of_states_mass_mₑ": 1.9, "effective_density_of_conduction_states_at_300_K_per_cm3": 6.8e+19, "conduction_bottom_at": "zone-boundary point k = (0, 0, 0.5)", "distance_to_the_next_conduction_band_eV": 1.45, "hole_mass_mₑ": 4.1, "hole_masses_by_direction_mₑ": {"at 10° from [10−1]": 1.9, "along b": 7.9, "at 14° from [101]": 11}, "hole_density_of_states_mass_mₑ": 14, "effective_density_of_valence_states_at_300_K_per_cm3": 1.3e+21, "valence_top_at": "zone-boundary point k = (0.5, 0, −0.5)", "distance_to_the_next_valence_band_eV": 0.0}, "ground_state": {"method": "r²SCAN", "program": "dft", "energy_above_hull_meV_per_atom": 51, "magnetic_order": "none"}, "notes_on_the_results": {"notes": ["Two bands meet at the valence top.", "HSE06 puts the valence top near k = (0.22, 0, 0.35), so the holes' masses may differ from these.", "The gap of these bands, 0.90 eV, is well under HSE06's with spin–orbit coupling, 1.76, so their edges may be other states than the real ones, or have other shapes."], "on_the_method": {"known_error": "We have no test on bands as narrow as its holes', whose masses depend strongly on the functional, and whose real carriers often hop as small polarons."}}, "run_times": {"this_property": ["r²SCAN single point with band energies, 5 runs (20 atoms, 90 k-points): from 17 s (bands at 72 k-points) to 42 s (bands at 320 k-points) on 16 vCPUs (AMD EPYC), summing to 2.4 min.", "BoltzTraP2, band interpolation and Boltzmann transport (20 atoms, 9 bands, 588 irreducible k-points): 7 s on 4 vCPUs (Intel Xeon).", "Together these used 39 vCPU-minutes."]}}